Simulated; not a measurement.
{"formula": "Sc3Pd2In3", "space_group": "P-62m", "property": "plasma frequency and Fermi velocity", "method": {"name": "r²SCAN", "program": "The DFT code and BoltzTraP2 26.3.1", "known_error": "In our tests on 28 metals, its plasma frequencies missed the measured ones by 13% in the median and were mostly too high, most of all in the magnets Fe and FeSn, at 1.7 and 2.6 times the measured."}, "notes": ["BoltzTraP2 interpolated the bands from 280 irreducible k-points. The sums over the Fermi surface are at 300 K, without spin–orbit coupling. The plasma frequency is Drude's, unscreened. All electrons are taken to have one mean free path λ, which isn't calculated. Correlations that make electrons heavier are left out."], "structure": {"cell": {"a": 7.452, "c": 3.374}, "sites": [["Sc", "3f", 0.4179, 0, 0], ["Pd", "2d", "1/3", "2/3", 0.5], ["In", "3g", 0.7638, 0, 0.5]], "relaxed_in": "r²SCAN", "starting_structure": "a calculated one from the Open Quantum Materials Database"}, "values": {"plasma_frequency_eV": 3.86, "rms_fermi_velocity_1e5_m_per_s": 4.43, "resistivity_times_mean_free_path_1e-16_ohm_m2": 15.9, "lowest_plasma_frequency_eV": 2.94, "highest_plasma_frequency_eV": 5.24, "resistivity_times_mean_free_path_along_best_axis_1e-16_ohm_m2": 9.2, "resistivity_times_mean_free_path_along_worst_axis_1e-16_ohm_m2": 25.0}, "ground_state": {"method": "r²SCAN", "program": "dft", "energy_above_hull_meV_per_atom": 1, "magnetic_order": "none"}, "notes_on_the_results": {"notes": ["The plasma frequency is 2.94 eV in the ab plane and 5.24 along c, with a root mean square of 3.86. On their own k-mesh, these sums have 0.59 states per eV and atom at the Fermi level.", "The resistivity times λ is 25.0 × 10⁻¹⁶ Ω m² in the ab plane and 9.20 along c, with a harmonic mean of 15.9."]}, "run_times": {"this_property": ["r²SCAN single point with band energies, 2 runs (8 atoms, 324 k-points): 25 s (bands at 64 k-points) and 35 s (bands at 120 k-points) on 4 vCPUs (AMD EPYC).", "r²SCAN single point with band energies, 3 runs (8 atoms, 324 k-points): from 18 s (bands at 280 k-points) to 22 s (bands at 320 k-points) on 16 vCPUs (AMD EPYC), summing to 62 s.", "BoltzTraP2, band interpolation and Boltzmann transport, 3 runs (8 atoms): from 7 s (5 bands, 64 irreducible k-points) to 9 s (6 bands, 280 irreducible k-points) on 4 vCPUs (Intel Xeon), summing to 23 s.", "Together these used 22 vCPU-minutes."]}}